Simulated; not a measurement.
{"formula": "FrRb2H3", "space_group": "P-3m1", "property": "electric field gradients and quadrupole couplings", "method": {"name": "r²SCAN+rVV10", "program": "dft", "known_error": "In our tests on 74 crystals, 83 quadrupole couplings of various elements lay typically 10% from the measured ones, and within 25% four times in five, though small ones can be far off."}, "notes": ["The gradients are for atoms at rest. Vzz is the tensor's principal value of largest size. A coupling is the size of eQVzz/h, for the isotope's tabulated quadrupole moment Q (Stone, IAEA, INDC(NDS)-0833, 2021). A site's number counts its element's sites in the structure's order.", "We haven't compared a gradient at Fr with measurement, so the known error doesn't cover it.", "Our tests had no ²H.", "The values leave out spin–orbit coupling.", "The remaining notes are on the crystal's structure and ground state.", "Nearly all the compounds of Fr from which the hull is built are copies of like elements' compounds, so a missing competing phase is likelier than usual.", "The gap in r²SCAN+rVV10 is typically 20 to 30% too narrow, by our tests."], "values": {"sites": {"Fr": {"Vzz_1e21_V_per_m2": -15.9, "asymmetry": 0.0}, "Rb": {"Vzz_1e21_V_per_m2": 1.5, "asymmetry": 0.0, "Vzz_axis": "along c", "isotope": "87Rb", "quadrupole_coupling_size_MHz": 4.84, "highest_NQR_line_MHz": 2.42}, "H1": {"Vzz_1e21_V_per_m2": -0.009, "asymmetry": 0.0, "isotope": "2H", "quadrupole_coupling_size_MHz": 0.0006, "highest_NQR_line_MHz": 0.0004}, "H2": {"Vzz_1e21_V_per_m2": 0.0}}}, "structure": {"cell": {"a": 4.307, "c": 10.609}, "sites": [["Fr", "1a", 0, 0, 0], ["Rb", "2d", "1/3", "2/3", 0.3414], ["H", "1b", 0, 0, 0.5], ["H", "2d", "1/3", "2/3", 0.8148]], "relaxed_in": "r²SCAN+rVV10", "starting_structure": "a guess, made by putting other elements into another crystal's structure, with its cell estimated from like compounds, by learned potentials and a fit to DFT's volumes"}, "ground_state": {"method": "r²SCAN+rVV10", "program": "dft", "energy_above_hull_meV_per_atom": 6, "magnetic_order": "none"}, "notes_on_the_results": {"notes": ["At H2, Vzz is under 0.005 in size, and is counted as zero."]}, "run_times": {"this_property": ["r²SCAN+rVV10 single point with electric field gradients (6 atoms, 243 k-points): 12 s on 4 vCPUs (Intel Xeon)."]}}